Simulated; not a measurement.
{"subject": "Segregation of Ti in place of Ru to the coincidence interface of RuAl(110) with Ta-terminated WC-type TaN(0001)", "series": ["Guests in place of Ru at the coincidence interface of RuAl(110) with Ta-terminated WC-type TaN(0001), in which the guest changes", "Ti in place of Ru at the interfaces of RuAl (CsCl type), in which the other material or the faces that meet changes"], "method": "Plane-wave PAW r²SCAN, at a cutoff of 510 eV, with no spin–orbit coupling, zero-point energy or entropy. The periodic cell has 284 sites and one guest for every 1.51 nm² of the interface, 10.3 Å from its images. Its size is fixed, and its second interface, whose atoms are held, is 13.0 Å away across the RuAl. The learned potential PET-MAD proposed forms at the interface from 58 starts. r²SCAN relaxed 7 of those forms, mostly the likeliest to be lowest. The perfect crystal, in a cell of 128 sites, was searched likewise. Throughout, the perfect crystal included, the guest replaces one Ru atom. It may prefer another sort of site, which isn't compared here. A guest beside a vacancy wasn't tried, and a large one may lie lower there. Nor was it tried on the sites of the TaN or inside that, where it may lie lower. Relaxations ran to 0.015 eV/Å, looser than the program's default, on 3 k-points with a Gaussian smearing of 0.25 eV. Each energy is a single point on 18 k-points, at a smearing of 0.15 eV, with a search for lower electronic states, extrapolated to no smearing. In those the program solves a few k-points and interpolates to the rest, which isn't its default, and the search's trials take a coarser mesh. The other cells' meshes are about as dense. The other methods are such single points on r²SCAN's lowest structures, scaled to their own volume of RuAl: PBEsol (480 eV, lengths × 0.9975) and RPBE (480 eV, lengths × 1.0131). Neighbours are an element's atoms up to 1.25 times as far as its nearest. A segregation energy is a form's energy less that of the guest's lowest form in the perfect crystal, so a negative one means that the interface binds it. Whether the guest would dissolve or precipitate isn't tested.", "known_errors": "In our tests on 6 cases at interfaces, twice the area moved the lowest segregation energy by 0.04 eV on average (8% of the mean size, and at most 0.11 eV), and the change in the work of separation by 0.07 eV on average (8% of the mean size, and at most 0.18 eV). Harder searches on other potentials found a form over 0.05 eV lower, in the bulk or at the interface, in none of 20 random cases, and on the faces in 4 of 20. None of those tests had a compound wire or SiO2. ", "lab_check": "Too few measurements could be compared to pass or fail our segregation energies at interfaces. Against the only one, a loosely measured enthalpy at Al's interface with Al₂O₃, r²SCAN bound the guest too weakly, by 57% of the measured size.", "clean_interface": {"method": "r²SCAN", "surface_cells_of_wire_and_partner": [6, 10], "angle_between_their_shortest_lattice_vectors_deg": 24.7, "wire_strain_percent": 0, "partner_principal_strains_percent": [1.6, -0.5], "wire_thickness_A": 13.0, "partner_thickness_A": 11.1, "wire_atoms_in_a_full_layer": 24, "wire_atoms_added_at_the_interface": 0, "wires_outer_layers": [{"atoms": 24, "spacing_from_the_partners_first_layer_A": 2.37}], "pairs_across_the_interface": {"Al-N": {"shortest_A": 3.94}, "Al-Ta": {"shortest_A": 2.65, "within_3.49_A": {"pairs_per_nm2": 17.2, "mean_A": 2.93}}, "Ru-N": {"shortest_A": 3.7}, "Ru-Ta": {"shortest_A": 2.45, "within_3.79_A": {"pairs_per_nm2": 31.8, "mean_A": 3.04}}}, "work_of_separation_J_m2": 5.07, "work_of_parting_one_layer_within_the_wire_J_m2": 4.23, "found_by": "learned potentials' searches over translations and the number of the wire's formula units, with the lowest forms relaxed in r²SCAN. The orientation and termination were chosen, and the interface was kept sharp."}, "in_the_perfect_crystal": [{"form": "in place of Ru", "r²SCAN": {"site_without_the_guest": {"neighbours": "8 Al at a mean 2.58 Å and 6 Ru at a mean 2.98 Å", "Voronoi_volume_A3": 13.3}, "guest_to_neighbours_A": {"Al": [2.74, 2.74, 2.74, 2.74, 2.74, 2.74, 2.74, 2.74], "Ru": [2.85, 2.85, 2.85, 2.85, 2.86, 2.86]}, "guest_Voronoi_volume_A3": 14.4, "largest_move_of_the_host_A": 0.15, "guest_Bader_charge_e": 1.24}}], "at_the_interface": [{"form": "in place of Ru, 3.3 Å from the plane", "such_places_per_nm2": 1.32, "r²SCAN": {"site_without_the_guest": {"neighbours": "8 Al at a mean 2.59 Å and 6 Ru at a mean 3.01 Å", "Voronoi_volume_A3": 13.4}, "guest_to_neighbours_A": {"Ru": [2.61, 2.62, 2.82, 2.98, 3.01, 3.25], "Al": [2.66, 2.7, 2.71, 2.73, 2.74, 2.75, 2.79, 2.87]}, "guest_Voronoi_volume_A3": 14.4, "largest_move_of_the_host_A": 0.23, "guest_Bader_charge_e": 1.23, "segregation_energy_eV": 0.08}}, {"form": "in place of Ru, 3.3 Å from the plane", "such_places_per_nm2": 1.32, "r²SCAN": {"site_without_the_guest": {"neighbours": "8 Al at a mean 2.59 Å and 6 Ru at a mean 3.02 Å", "Voronoi_volume_A3": 13.4}, "guest_to_neighbours_A": {"Ru": [2.6, 2.63, 2.81, 3.0, 3.04], "Al": [2.68, 2.69, 2.71, 2.73, 2.73, 2.75, 2.8, 2.86]}, "guest_Voronoi_volume_A3": 14.4, "largest_move_of_the_host_A": 0.25, "guest_Bader_charge_e": 1.23, "segregation_energy_eV": 0.1}}, {"form": "in place of Ru, 1.0 Å from the plane", "such_places_per_nm2": 1.32, "r²SCAN": {"site_without_the_guest": {"neighbours": "6 Al at a mean 2.67 Å, 3 Ta at a mean 2.85 Å and 4 Ru at a mean 3.01 Å", "Voronoi_volume_A3": 14.7}, "guest_to_neighbours_A": {"Ru": [2.52, 2.88, 2.93, 3.01], "Al": [2.71, 2.72, 2.72, 2.75, 2.79, 2.79], "Ta": [2.78, 2.9, 3.23]}, "guest_Voronoi_volume_A3": 15.3, "largest_move_of_the_host_A": 0.21, "guest_Bader_charge_e": 1.2, "segregation_energy_eV": 0.2}}, {"form": "in place of Ru, 3.4 Å from the plane", "such_places_per_nm2": 1.32, "r²SCAN": {"site_without_the_guest": {"neighbours": "8 Al at a mean 2.56 Å and 6 Ru at a mean 3.02 Å", "Voronoi_volume_A3": 13.1}, "guest_to_neighbours_A": {"Ru": [2.61, 2.61, 2.65, 3.04], "Al": [2.61, 2.67, 2.67, 2.71, 2.71, 2.72, 2.78, 2.81]}, "guest_Voronoi_volume_A3": 14.0, "largest_move_of_the_host_A": 0.25, "guest_Bader_charge_e": 1.19, "segregation_energy_eV": 0.2}}, {"form": "in place of Ru, 3.4 Å from the plane", "such_places_per_nm2": 1.32, "r²SCAN": {"site_without_the_guest": {"neighbours": "8 Al at a mean 2.56 Å and 6 Ru at a mean 3.04 Å", "Voronoi_volume_A3": 13.1}, "guest_to_neighbours_A": {"Al": [2.59, 2.64, 2.67, 2.69, 2.71, 2.74, 2.77, 2.8], "Ru": [2.59, 2.61, 2.66, 3.04]}, "guest_Voronoi_volume_A3": 13.9, "largest_move_of_the_host_A": 0.25, "guest_Bader_charge_e": 1.17, "segregation_energy_eV": 0.34}}, {"form": "in place of Ru, 3.3 Å from the plane (the tightest site)", "such_places_per_nm2": 1.32, "r²SCAN": {"site_without_the_guest": {"neighbours": "8 Al at a mean 2.55 Å and 6 Ru at a mean 3.03 Å", "Voronoi_volume_A3": 13.0}, "guest_to_neighbours_A": {"Ru": [2.53, 2.68, 2.79, 3.01], "Al": [2.6, 2.64, 2.65, 2.68, 2.71, 2.74, 2.75, 2.77]}, "guest_Voronoi_volume_A3": 13.9, "largest_move_of_the_host_A": 0.25, "guest_Bader_charge_e": 1.17, "segregation_energy_eV": 0.51}}, {"form": "in place of Ru, 1.1 Å from the plane (the roomiest site)", "such_places_per_nm2": 1.32, "r²SCAN": {"site_without_the_guest": {"neighbours": "2 Ta at a mean 2.75 Å, 6 Al at a mean 2.64 Å and 4 Ru at a mean 3.07 Å", "Voronoi_volume_A3": 14.8}, "guest_to_neighbours_A": {"Ru": [2.56, 2.74, 3.13], "Al": [2.62, 2.66, 2.74, 2.75, 2.76, 2.83], "Ta": [2.68, 3.13]}, "guest_Voronoi_volume_A3": 15.6, "largest_move_of_the_host_A": 0.21, "guest_Bader_charge_e": 1.12, "segregation_energy_eV": 0.54}}], "lowest_form": {"segregation_energy_eV": {"r²SCAN": 0.08, "PBEsol": -0.01, "RPBE": 0.03}, "agreement": "In r²SCAN the guest prefers the bulk. In PBEsol and RPBE the value is within 0.05 eV of zero. They span 0.09 eV, or 112% of the largest."}, "cohesion": {"method": "The cell is parted between its two materials by 13 Å of vacuum, with a dipole correction, and relaxed. The change in the work of separation is the guest's energy on the faces less that in its lowest form at the interface (Rice and Wang's measure), so a positive one strengthens it and a negative one embrittles it. This is ideal brittle parting, with no plasticity, and it matters only as far as the guest gathers there. r²SCAN relaxed 3 of the potential's forms on the faces. The two materials stay joined at the cell's second interface.", "lab_check": "This sort missed its lab check, of the sign of a guest's effect on adhesion. With the guest in the lowest form that counted on either face, r²SCAN (in some cases r²SCAN+rVV10) had the right sign in 12 of 13 cases where it lowers a measured adhesion, and in 6 of 11 where it raises one (3 of 11 before we found values on oxides' faces unsound, and stopped counting them). With the guest kept on the wire's face those were 9 of 13 and 9 of 11. Most of the measurements are loose, and a bare face can be far more reactive than a real one.", "doubts": ["Some of these results are doubtful; see the notes after them."], "with_the_guest_on_the_face_of_the_wire": {"form": "in place of Ru, 1.8 Å beneath the outermost plane of the face of RuAl", "r²SCAN": {"site_without_the_guest": {"neighbours": "8 Al at a mean 2.58 Å and 6 Ru at a mean 2.98 Å", "Voronoi_volume_A3": 13.2}, "guest_off_that_site_A": 0.32, "guest_to_neighbours_A": {"Ru": [2.44, 2.44, 2.93, 2.93], "Al": [2.72, 2.72, 2.74, 2.74, 2.76, 2.76, 2.88, 2.89]}, "guest_Voronoi_volume_A3": 14.3, "largest_move_of_the_host_A": 0.45, "guest_Bader_charge_e": 1.29, "change_in_work_function_eV": -0.03, "segregation_energy_eV": -0.91}, "change_in_work_of_separation_eV_per_guest": {"r²SCAN": -0.99, "PBEsol": -0.97, "RPBE": -0.88}, "at_this_coverage": {"r²SCAN": {"J_m2": -0.11, "percent_of_the_clean_work": -2.1}}, "agreement": "The methods agree on the sign. In r²SCAN, PBEsol and RPBE it lowers the work of this parting, which may not be the easiest. They span 0.11 eV, or 11% of the largest."}, "with_the_guest_on_the_face_of_the_other_material": "No form there counted, so there's no value, though that parting may be the easier one.", "notes_on_the_results": {"doubts": ["In r²SCAN, on the faces, the program questioned a state or an energy (lower_state_not_reached).", "In r²SCAN, on the faces, the cell without the guest is magnetic, which may be an artefact.", "The clean RuAl parts more easily within itself, so this isn't where the joint would break, and its own atoms may also gain by staying on the other face."]}}, "structure": {"about": "The lowest form at the interface, relaxed in r²SCAN, in Å, from the guest outwards. The interface is normal to z.", "cell": [[5.965, 8.436, 0.0], [-11.931, 8.436, 0.0], [0.605, -0.431, 24.019]], "atoms": "Ti 0.00 0.00 0.00; Ru -0.05 1.94 -1.75; Ru -0.06 -1.94 -1.77; Al 1.59 0.00 -2.13; Al -1.71 0.00 -2.09; Al -1.64 -2.15 0.25; Al 1.53 2.24 0.29; Al -1.67 2.16 0.25; Al 1.61 -2.23 0.16; Al -1.61 0.05 2.28; Ru 2.82 0.03 0.15; Al 1.64 0.19 2.35; Ru 0.14 -1.89 2.31; Ru -3.00 0.00 0.20; Ru 0.00 2.10 2.49; Ru -0.06 0.01 -4.05; Ru 2.92 2.13 -1.90; Ru 2.96 -2.12 -1.95; Ru -0.05 -4.18 0.15; Ru -3.06 -2.12 -1.91; Ru -3.06 2.10 -1.94; Ru -0.10 4.20 0.22; Ru 3.01 -2.09 2.46; Ru -2.98 -2.12 2.52; Ru 3.18 2.25 2.40; Ru -3.34 2.02 2.40; Ta -0.18 0.57 4.68; Al 1.43 -2.10 -3.99; Al 1.44 2.11 -4.01; Al -1.55 -2.10 -4.00; Al -1.55 2.10 -4.02; Al 1.41 4.19 -1.92; Al -1.40 -4.06 2.25; Al 4.42 0.01 -1.98; Al 1.44 -4.20 -1.97; Al -1.54 4.17 -1.97; Al 4.44 0.04 1.99; Al 1.46 -4.18 2.02; Al -1.54 -4.19 -1.96; Al 4.43 -2.09 0.16; Al -1.68 4.05 2.26; Al 4.48 2.13 0.13; Al -4.55 -0.02 -2.00; Al 1.44 4.26 2.22; Al -4.56 -2.15 0.22; Al -4.61 2.08 0.11; Ru 2.97 -0.01 -4.14; Al -4.63 -0.19 2.25; Ru -3.08 0.00 -4.14; Ru -3.02 -4.19 0.20; Ru -3.08 4.20 0.14; Ru 2.99 -4.28 0.12; Ta -0.55 -2.39 4.66; Ta 2.16 -1.17 4.70; Ta -2.86 -0.59 4.70; Ta 2.42 1.83 4.70; Ta -2.45 2.36 4.68; Ru -0.05 -4.21 -4.06; Ru -0.06 4.20 -4.07; Ta 0.13 3.62 4.68; Ru 5.94 -0.01 0.10; Ru -6.02 -0.06 0.15; N 0.50 -0.97 6.15; Al 4.42 2.12 -3.99; Al -1.48 0.01 -6.15; Al 1.43 0.03 -6.18; Al 4.42 -2.15 -4.07; Al -4.55 -2.12 -4.03; Ta 1.92 -4.05 4.64; Al 4.42 -4.24 -2.05; Al -4.54 2.10 -4.10; Ru -0.01 -2.12 -6.12; Al 1.44 -6.31 0.16; N -1.83 0.77 6.17; Al -1.62 6.30 0.11; Ru -0.06 2.14 -6.14; Al -4.55 4.20 -2.01; Al 4.43 -4.23 2.23; N 0.79 2.01 6.16; Ru 2.92 4.23 -4.04; Al -4.63 4.19 1.99; Ru 2.90 -4.24 -4.09; Ru 5.91 -2.12 -1.96; Ru 5.93 2.12 -1.94; Ru -0.08 6.30 -1.94; Ru -3.03 4.20 -4.11; Ru -0.34 6.22 2.40; Ru -6.04 2.08 -1.98; Ru 5.88 -2.08 2.45; Ta -3.15 -3.65 4.68; Ta 4.90 0.18 4.62; Ru 0.03 -6.30 2.45; N -2.18 -2.21 6.15; N 3.20 0.31 6.13; Ru -6.15 2.01 2.47; Ta -5.13 1.11 4.70; Ru 2.86 -2.12 -6.14; Ta 4.62 -2.73 4.66; Ru 2.97 2.10 -6.12; Ru -3.04 -2.08 -6.15; Ru 5.89 -0.02 -4.10; Ta -0.82 -5.38 4.68; Ru 5.84 -4.24 0.09; Ru -3.01 2.12 -6.21; Ru 2.92 -6.35 -1.96; N 0.22 -3.91 6.12; Ru -3.05 6.29 -1.98; N 2.91 -2.63 6.13; Ru -6.03 -0.01 -4.13; Ru 2.91 -6.31 2.46; N -1.52 3.75 6.18; Ta -5.43 -1.85 4.68; Ta -2.14 5.33 4.70; Ru -3.18 6.24 2.47; Ta -0.16 0.60 7.57; Al 1.50 4.23 -6.14; Al -1.54 -4.19 -6.17; Al 4.42 -0.05 -6.23; Al 1.41 -4.27 -6.20; N -4.50 -0.47 6.19; Al 7.40 -0.02 -2.04; Al 1.43 -6.35 -4.06; Al 7.37 -2.14 0.15; Al -1.55 6.31 -4.10; Al -1.53 4.24 -6.24; Al 7.40 0.00 2.21; Al -4.53 0.03 -6.27; Al 4.41 -6.40 0.14; N 3.48 3.24 6.15; Al -7.52 -0.03 -2.00; N -4.18 2.48 6.13; Ta -4.87 4.04 4.62; Al -7.60 -0.05 1.99; Ta -0.47 -2.36 7.56; Ta 2.22 -1.08 7.56; N 1.15 4.99 6.16; Ta -2.83 -0.64 7.58; Ta 2.51 1.86 7.57; Ta -2.53 2.33 7.56; Ta 0.15 3.58 7.57; N 5.62 -1.35 6.11; Ru -6.02 4.19 -4.13; Al -1.51 -2.08 -8.02; Al 1.47 2.14 -8.02; Ru 0.04 0.02 -8.48; Ta 1.64 -6.95 4.65; Ta 4.38 -5.71 4.66; Al 1.43 -2.12 -8.25; N 5.89 1.59 6.12; Al 4.34 -4.26 -6.17; Al -1.41 2.25 -8.25; N 2.63 -5.57 6.11; Ru 5.84 2.10 -6.14; Ta 1.92 -4.03 7.54; Al -4.53 6.30 -4.08; Al -4.53 4.17 -6.26; Al -7.52 2.09 -4.08; Ru 8.82 -0.02 0.10; Ru 5.91 -2.18 -6.20; Ta 7.36 -1.49 4.65; Ru -2.79 0.10 -8.39; Ru -0.03 6.33 -6.21; Ru -6.05 2.09 -6.25; Ta -3.15 -3.61 7.57; Ru 2.91 0.02 -8.48; Ta 4.91 0.19 7.54; N -3.89 5.44 6.12; N 0.53 -0.95 9.01; Ta -7.85 -0.18 4.62; N -1.20 6.70 6.13; N 5.33 -4.28 6.11; N -1.85 0.76 9.01; Ta -5.21 1.07 7.56; Ta 4.62 -2.75 7.54; Ta -0.77 -5.30 7.56; N 0.83 2.01 9.01; N -6.87 1.22 6.12; Ru 2.92 -6.39 -6.19; Al 4.33 -2.17 -8.03; Ru -3.07 6.30 -6.25; Ru 0.20 4.32 -8.39; Ru -0.07 -4.20 -8.48; Ta -2.22 5.29 7.56; N -2.15 -2.21 9.01; Ta -5.51 -1.89 7.57; Al -4.40 -1.97 -8.25; N 3.22 0.33 9.01; Al 7.33 -0.04 -6.17; Al 4.41 2.10 -8.25; Al -4.51 2.11 -8.24; Al -7.52 -0.05 -6.27; N 0.24 -3.89 9.00; N 2.93 -2.62 9.00; Ru -3.04 8.41 -4.12; Ta -4.91 4.02 7.53; N -1.54 3.72 9.00; Ru -2.95 -4.20 -8.48; Ru 2.79 -4.31 -8.50; Ru -2.97 4.20 -8.54; N -4.53 -0.50 9.00; N 3.51 3.27 9.01; N -4.22 2.47 8.99; Ru 5.78 -0.10 -8.50; N 8.32 -0.06 6.11; Al 1.35 -6.39 -8.03; N 1.13 4.97 9.01; Ta 4.33 -5.69 7.54; Ta 1.64 -6.97 7.54; Ru -5.95 -0.02 -8.54; Ta -0.17 0.60 10.45; Al -1.52 6.33 -8.24; Ta 7.31 -1.47 7.54; N 5.61 -1.34 8.98; Ta 2.23 -1.07 10.45; Ta -0.47 -2.35 10.47; Ta -0.83 0.95 -10.69; Ta 1.64 -0.62 -10.68; Ta -2.85 -0.66 10.45; Ta -1.07 -1.93 -10.64; N 5.91 1.60 8.99; N 2.63 -5.56 8.98; Ta -7.89 -0.19 7.53; Ta 2.52 1.87 10.47; Ta -2.54 2.31 10.44; Ta 0.13 3.56 10.45; Ta 1.91 2.29 -10.64; N -3.92 5.42 8.97; Ta -3.56 -0.27 -10.69; N -1.24 6.69 8.99; N 5.33 -4.28 8.98; Ru -6.30 4.09 -8.44; Al -4.65 6.13 -8.30; Ta 1.94 -4.01 10.44; Ta 1.39 -3.60 -10.69; N -6.91 1.20 8.98; Ta -0.58 3.95 -10.69; Al -7.63 1.91 -8.30; Ta -3.17 2.70 -10.69; Ta -3.15 -3.61 10.45; Ta 4.92 0.21 10.44; Ta 4.37 0.62 -10.69; Ta 4.06 -2.28 -10.67; Ta -5.22 1.06 10.43; Ta -0.76 -5.29 10.45; Ta 4.63 -2.73 10.44; Ta -1.35 -4.84 -10.68; Ta -3.82 -3.27 -10.69; Ta -2.23 5.28 10.42; N 0.52 -0.95 11.88; Ta -5.53 -1.91 10.44; N -1.89 0.72 11.86; N 0.81 2.00 11.89; Ta -4.91 4.03 10.41; N 8.31 -0.06 8.98; N -2.17 -2.22 11.89; Ta -5.85 1.54 -10.71; Ru -3.32 8.31 -8.44; N 3.23 0.32 11.88; Ta -6.15 -1.52 -10.69; Ta -2.87 5.76 -10.71; N 2.94 -2.60 11.87; N 0.25 -3.89 11.88; N -1.59 3.71 11.85; Ta 3.82 -5.20 -10.74; Ta 1.08 -6.50 -10.67; Ta 4.33 -5.68 10.41; Ta 1.65 -6.95 10.44; N -4.58 -0.51 11.85; Ta 6.80 -0.98 -10.74; N -4.22 2.47 11.83; Ta 7.32 -1.46 10.41; N 3.51 3.27 11.88; Ta -5.44 4.50 -10.72; N 1.09 4.94 11.86; Ta -7.89 -0.19 10.41; N 5.65 -1.31 11.85; N 2.67 -5.53 11.85; N 5.93 1.62 11.87; N -3.90 5.45 11.80; Ta -8.43 0.28 -10.72; N -1.24 6.69 11.83; N 5.36 -4.26 11.84; N -6.89 1.23 11.80; N 8.35 -0.04 11.84"}, "run_times": ["relaxations with the learned potential PET-MAD, which propose the guest's sites, 3 runs (128 to 284 atoms): 54 to 467 s each on 16 vCPUs (AMD EPYC).", "r²SCAN relaxation, 2 runs (128 atoms): 128 to 380 s each on 8 vCPUs (AMD EPYC, Intel Xeon).", "r²SCAN single point, with a search for lower electronic states, in the DFT code, 3 runs (128 to 284 atoms): 37 to 447 s each on one H200.", "r²SCAN single point, with a search for lower electronic states, in the DFT code (128 atoms): 401 s on 16 vCPUs (AMD EPYC).", "PBEsol stresses of the perfect crystal, for its lattice, in the DFT code (2 atoms): 5 s on 16 vCPUs (AMD EPYC).", "PBEsol single point, with a search for lower electronic states, in the DFT code (128 atoms): 112 s on 16 vCPUs (Intel Xeon).", "PBEsol single point, with a search for lower electronic states, in the DFT code, 3 runs (128 to 284 atoms): 22 to 65 s each on one H200.", "RPBE stresses of the perfect crystal, for its lattice, in the DFT code (2 atoms): 5 s on 16 vCPUs (AMD EPYC).", "RPBE single point, with a search for lower electronic states, in the DFT code (128 atoms): 188 s on 16 vCPUs (Intel Xeon).", "RPBE single point, with a search for lower electronic states, in the DFT code, 3 runs (128 to 284 atoms): 24 to 98 s each on one H100.", "r²SCAN relaxation, 2 runs (284 atoms): 19 to 44 s each on one H200.", "r²SCAN relaxation, 8 runs (284 atoms): 596 to 2,799 s each on 16 vCPUs (AMD EPYC, Intel Xeon, Intel Xeon Platinum 8488C).", "r²SCAN single point, with a search for lower electronic states, in the DFT code, 7 runs (284 atoms): 1,405 to 4,892 s each on 32 vCPUs (AMD EPYC, Intel Xeon).", "PBEsol single point, with a search for lower electronic states, in the DFT code, 2 runs (284 atoms): 64 to 67 s each on one H100.", "RPBE single point, with a search for lower electronic states, in the DFT code, 2 runs (284 atoms): 50 to 96 s each on one H200.", "r²SCAN relaxation, 4 runs (284 atoms): 36 to 63 s each on one H100.", "r²SCAN single point, with a search for lower electronic states, in the DFT code (284 atoms): 998 s on one H100."]}